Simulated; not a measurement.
{"material": "amorphous Ge₄₂Sb₂₁Te₃₇", "family": "selector and phase-change alloys", "design": {"base": "Ge", "second": "Te", "second_percent": 37, "third": "Sb", "third_percent": 21, "fourth": null, "fourth_percent": 0}, "nominal_atomic_percent": {"Ge": 42.0, "Sb": 21.0, "Te": 37.0}, "method": "One cell of this glass, which learned potentials quenched from the melt and DFT then relaxed. One cell's values scatter about the glass's. The melts were cooled under a load, which was chosen to bring six trial glasses near their measured densities. So fast a quench leaves more disorder than a real glass has, and the composition may really crystallise or unmix. VASP then calculated the cells in r²SCAN+rVV10 at one k-point, without spin. A cell counts as relaxed if no force is over 0.15 eV/Å. A learned potential proposes how the ions follow a strain or a field, and directions in which it slides are pinned. That can leave one cell's modulus a fifth too high. The moduli are Voigt's averages, an upper bound. Neighbours are counted within 0.4 Å of the sum of their covalent radii but not across four-membered rings, and their means are over the atoms. The mean bond length averages each kind of bond's median. The formation energy is from the elements' crystals and molecules, whose runs had their own cutoff and k-meshes, with no correction. The electrons' responses are plain r²SCAN's. The spectrum is of independent electrons on a finer mesh, with the empty bands raised by HSE06's shift. Tauc's line is fitted where α is 100,000 to 400,000 per cm. The index is at 1550 nm, from that spectrum alone. The index leaves out the defects' absorption, below the Tauc gap or under 0.25 eV in r²SCAN. A nearly gapless cell's index can be a fifth from the others'.", "check_against_measurements": {"summary": "Against measurements on chalcogenide films and glasses, this method's mean error, and its root-mean-square error in a change, were: density 3% low and 4% (32 cases, and 1 with no value); Young's modulus 14% low and 20% (32 cases); index 7% high and 11% (18 cases); dielectric constant κ 4% high and 24% (8 cases, and 2 with no value); Tauc gap 22% low and 29% (27 cases). Over amorphous materials of all sorts, they were 1% high and 2% for 50 bond lengths, and 1% high and 13% for 53 coordination numbers. Between like materials the Tauc gap did no better than predicting no change. There were too few cases to judge dielectric constant κ. No formation energy or thermal conductivity was compared.", "properties": {"density": {"bar": "met", "least_change_taken_as_resolved": "10%"}, "Young's modulus": {"bar": "missed, with an error in a change of 20%, against a bar of 13% and 44% for predicting no change", "least_change_taken_as_resolved": "22%"}, "refractive index": {"bar": "missed, with an error in a change of 11%, against a bar of 3.5% and 22% for predicting no change", "least_change_taken_as_resolved": "13%"}, "mean bond length": {"bar": "missed, with an error in a change of 2.7% among films, against a bar of 2% and 22% for predicting no change", "least_change_taken_as_resolved": "4%"}, "mean coordination number": {"bar": "missed, with an error in a change of 13% (15% among films), against a bar of 10% and 69% for predicting no change", "least_change_taken_as_resolved": "17%"}}, "failed": {"Tauc gap, between like materials": "an error in a change of 29%, against a bar of 9% and 24% for predicting no change"}}, "doubts": ["Its gap in r²SCAN is under 0.25 eV on the spectrum's finer mesh, and defect levels often inflate such a cell's ε∞, which here is 21.1."], "atoms_in_the_cell": {"Ge": 43, "Sb": 22, "Te": 38}, "density_g_per_cm3": 5.667, "youngs_modulus_gpa": 33.445, "mean_coordination": 3.126, "mean_bond_length_angstrom": 2.693, "formation_energy_ev_per_atom": 0.09, "refractive_index": 5.305, "tauc_gap_ev": 0.379, "bulk_modulus_gpa": 25.574, "shear_modulus_gpa": 13.044, "electronic_dielectric_constant": 21.113, "hse06_gap_between_levels_at_gamma_ev": 0.7, "failures": [], "structure_from_the_learned_potential": {"cubic_cell_side_angstrom": 14.507, "positions_angstrom": {"Ge": [[5.701, 14.449, 12.054], [0.275, 13.012, 3.415], [10.452, 5.844, 9.568], [11.941, 5.279, 11.438], [4.816, 8.521, 10.503], [0.696, 8.874, 13.637], [11.929, 3.77, 2.328], [14.11, 0.717, 2.426], [2.948, 7.356, 2.121], [7.322, 6.513, 2.416], [9.373, 12.982, 12.98], [1.164, 4.814, 4.26], [14.354, 5.348, 11.015], [1.479, 12.339, 5.472], [2.681, 9.936, 7.635], [8.226, 6.11, 10.625], [1.23, 1.857, 0.995], [3.466, 13.752, 5.978], [13.638, 12.469, 0.23], [0.085, 8.561, 5.717], [12.738, 11.71, 3.726], [5.355, 3.043, 1.363], [8.952, 8.936, 0.044], [3.406, 4.965, 13.106], [3.356, 7.111, 11.902], [3.633, 5.142, 1.074], [7.765, 5.294, 12.917], [2.215, 9.887, 5.18], [2.966, 5.444, 9.061], [13.893, 7.754, 7.946], [7.317, 8.384, 10.61], [1.509, 4.14, 1.86], [12.479, 1.607, 13.118], [6.828, 2.819, 10.524], [7.469, 0.603, 4.074], [3.686, 1.17, 12.817], [1.416, 3.751, 12.1], [9.766, 7.929, 4.783], [7.648, 10.729, 1.368], [0.438, 1.746, 13.173], [10.827, 3.306, 12.437], [12.982, 10.426, 5.795], [0.937, 7.508, 11.529]], "Sb": [[9.867, 4.789, 14.478], [5.829, 9.113, 5.021], [1.565, 14.082, 12.094], [7.03, 0.047, 1.488], [11.314, 0.577, 6.316], [5.322, 12.189, 1.369], [1.092, 0.575, 9.395], [8.19, 11.825, 9.44], [9.433, 1.957, 10.531], [3.598, 10.869, 11.174], [1.627, 2.929, 6.156], [5.685, 3.481, 12.923], [0.515, 8.855, 1.862], [8.834, 10.25, 11.803], [8.754, 0.531, 7.724], [11.498, 9.52, 10.888], [11.208, 8.089, 8.37], [9.701, 2.153, 4.437], [8.117, 3.197, 6.637], [10.41, 10.526, 6.483], [2.95, 1.246, 4.234], [13.672, 6.708, 4.002]], "Te": [[13.201, 1.828, 9.776], [7.944, 3.834, 1.951], [14.032, 12.389, 7.216], [13.459, 2.452, 4.27], [0.212, 5.271, 8.396], [4.018, 12.012, 8.49], [11.771, 1.221, 1.196], [11.801, 13.754, 12.193], [2.792, 2.792, 10.12], [3.241, 6.426, 4.56], [9.96, 7.315, 2.148], [8.069, 0.866, 12.974], [13.868, 4.964, 0.615], [7.734, 9.338, 8.167], [6.757, 7.455, 13.947], [5.064, 8.886, 2.311], [3.354, 9.07, 13.756], [7.048, 13.51, 6.092], [1.504, 11.647, 1.542], [5.771, 0.604, 9.52], [0.686, 9.409, 9.599], [7.438, 6.62, 5.311], [9.359, 12.822, 1.187], [12.104, 10.53, 1.49], [3.419, 0.434, 0.917], [10.963, 12.083, 8.881], [5.504, 2.501, 4.247], [4.25, 7.864, 8.028], [11.45, 7.361, 12.939], [11.511, 5.775, 5.526], [5.936, 11.869, 12.493], [4.017, 4.141, 6.978], [10.556, 12.956, 4.608], [6.454, 4.973, 9.1], [10.537, 3.665, 8.122], [4.661, 12.101, 4.218], [14.197, 11.024, 12.618], [8.125, 10.419, 3.933]]}}, "structure_relaxed_by_dft": {"cubic_cell_side_angstrom": 14.613, "positions_angstrom": {"Ge": [[5.641, 0.007, 12.106], [0.246, 13.057, 3.43], [10.557, 5.842, 9.618], [12.03, 5.235, 11.522], [4.92, 8.636, 10.593], [0.714, 8.966, 13.747], [12.057, 3.71, 2.183], [14.151, 0.656, 2.382], [2.945, 7.414, 2.193], [7.51, 6.593, 2.49], [9.228, 13.09, 13.159], [1.173, 4.841, 4.231], [14.46, 5.366, 11.153], [1.555, 12.43, 5.465], [2.674, 9.998, 7.735], [8.291, 6.331, 10.556], [1.262, 1.809, 1.047], [3.507, 13.937, 6.03], [13.731, 12.591, 0.219], [0.132, 8.572, 5.675], [12.799, 11.724, 3.732], [5.358, 3.165, 1.322], [9.132, 8.92, 0.091], [3.462, 5.057, 13.194], [3.401, 7.237, 12.019], [3.682, 5.235, 1.084], [7.785, 5.509, 12.863], [2.262, 9.92, 5.248], [2.969, 5.483, 9.18], [14.086, 7.775, 7.946], [7.432, 8.658, 10.468], [1.541, 4.139, 1.832], [12.603, 1.532, 12.934], [6.852, 2.953, 10.552], [7.429, 0.655, 4.121], [3.649, 1.262, 13.051], [1.438, 3.81, 12.27], [10.08, 7.858, 4.86], [7.771, 10.764, 1.37], [0.428, 1.805, 13.345], [10.877, 3.289, 12.557], [13.089, 10.39, 5.774], [0.945, 7.564, 11.65]], "Sb": [[9.84, 4.91, 14.473], [6.059, 9.174, 5.069], [1.564, 14.243, 12.275], [6.97, 14.55, 1.583], [11.351, 0.553, 6.272], [5.365, 12.123, 1.435], [1.078, 0.61, 9.58], [8.537, 12.227, 9.897], [9.447, 2.001, 10.651], [3.713, 11.013, 11.266], [1.565, 3.0, 6.168], [5.781, 3.64, 13.01], [0.52, 8.897, 1.891], [9.004, 10.223, 11.959], [8.858, 0.363, 7.806], [11.644, 9.517, 10.871], [11.416, 7.998, 8.366], [9.725, 2.184, 4.454], [8.153, 3.031, 6.739], [10.536, 10.431, 6.626], [2.846, 1.294, 4.237], [13.763, 6.705, 3.985]], "Te": [[13.225, 1.813, 10.035], [7.961, 3.909, 1.862], [14.157, 12.378, 7.152], [13.524, 2.45, 4.191], [0.215, 5.284, 8.511], [3.799, 12.17, 8.604], [11.86, 1.159, 1.09], [11.697, 13.712, 12.323], [2.78, 2.836, 10.251], [3.306, 6.382, 4.605], [10.169, 7.267, 2.193], [7.973, 0.931, 13.133], [14.015, 4.97, 0.529], [7.411, 10.169, 8.309], [6.831, 7.535, 14.216], [5.126, 8.903, 2.4], [3.389, 9.202, 13.843], [7.084, 13.589, 6.096], [1.479, 11.648, 1.534], [5.807, 0.724, 9.562], [0.618, 9.444, 9.669], [7.684, 6.688, 5.429], [9.351, 12.99, 1.293], [12.125, 10.7, 1.426], [3.355, 0.231, 0.936], [11.24, 12.095, 8.925], [5.451, 2.565, 4.181], [4.337, 7.982, 8.117], [11.617, 7.374, 12.976], [11.629, 5.625, 5.511], [6.098, 12.039, 12.486], [3.97, 4.206, 7.044], [10.636, 12.938, 4.732], [6.513, 5.123, 9.081], [10.546, 3.612, 8.228], [4.629, 12.149, 4.223], [14.171, 11.048, 12.73], [8.301, 10.45, 3.938]]}}, "run_times": ["melt and quench on a learned NEP in LAMMPS, and an anneal on PET-MAD-S 1.6, 6 runs (97 to 103 atoms): 875 to 1,400 s each on 4 vCPUs (AMD EPYC).", "r²SCAN+rVV10 relaxation in VASP, 6 runs (97 to 103 atoms): 593 to 1,375 s each on 16 vCPUs (AMD EPYC, Intel Xeon).", "r²SCAN response to a field in VASP, with no result, 3 runs: 92 to 192 s each on 16 vCPUs (AMD EPYC).", "r²SCAN+rVV10 elastic constants in VASP, 6 runs (97 to 103 atoms): 926 to 1,455 s each on 16 vCPUs (AMD EPYC, Intel Xeon).", "HSE06 levels in VASP, 4 runs (97 to 103 atoms): 198 to 388 s each on 16 vCPUs (AMD EPYC).", "r²SCAN optical spectrum in VASP, 4 runs (97 to 103 atoms): 417 to 567 s each on 16 vCPUs (AMD EPYC, Intel Xeon).", "r²SCAN response to a field in VASP (103 atoms): 3,742 s on 16 vCPUs (AMD EPYC).", "r²SCAN+rVV10 force constants in VASP (103 atoms): 1,043 s on 16 vCPUs (AMD EPYC)."]}